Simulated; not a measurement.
{"material": "amorphous Si₀.₉Mg₀.₁O₁.₉ on SiGe₃", "family": "amorphous insulators on silicon, germanium and other cubic channels", "design": {"channel": "SiGe3", "host": "Si", "guest": "Mg", "share": 0.1, "nitrogen": 0}, "what": "one periodic stack of amorphous Si₀.₉Mg₀.₁O₁.₉ and SiGe₃(001), with two interfaces", "formula": "Mg5Ge64O107Si67", "method": "A stack is periodic, with two abrupt interfaces on SiGe₃(001), and has no native oxide, interlayer, hydrogen or fixed charge. The insulator has just enough extra anions to take the electrons of the faces' cut bonds. The channel is an unstrained, ordered cell of eight atoms, and not a random alloy. The insulator was melted and quenched between the faces by the learned potential PET-MAD, with every mass set to 25 u, under restraints that keep the channel whole, its back bonds free of anions, the anions apart and the film unpolarised. Then r²SCAN relaxed it for up to about eight steps at one k-point, with the channel's inner planes held, and lined up the two sides by the potentials at their atoms. The insulator's edges are medians over 6 cells of the glass alone, which PET-MAD quenched and r²SCAN relaxed. They are from PBE0 with 1/ε∞ of exact exchange, in one snapshot of PET-MAD's zero-point and 300 K vibrations. The channel's edges are HSE06's at r²SCAN's lattice, with the valence edge raised as spin–orbit coupling raises r²SCAN's. The code is our DFT code, but for the channel's lattice and spin–orbit shift and the glass's ε∞, which are VASP's.", "check_against_measurements": {"summary": "This method failed its check, against internal photoemission from one group on 12 channels and photoemission from seven groups on silicon. Between channels, a change in the insulator's conduction edge over the channel's valence edge was 0.68 eV off (root mean square), where 0.5 was allowed and predicting no change gives 0.70. A change of insulator was 0.69 eV off for electrons, against 0.64, and 0.87 for holes, against 0.92. Without silica, both were about twice as far off as predicting no change. Against internal photoemission, the conduction edges of insulators other than silica lay 0.5 eV too low on silicon, on average, and 0.5 eV too high on germanium. Barriers for holes were 0.7 eV too high on average, and Al₂O₃'s and HfO₂'s on silicon 0.9 to 2.3 eV too high. Nine of the alloy channels weren't compared, SiGe among them. The channel's gap, which the barrier for electrons subtracts, is unchecked, as are the density, the permittivity and the bonds.", "properties": {}}, "caveats": ["The potential feels no long-range field, and it sets where the ions near the interface end up, and so the interface's dipole. Melting eight pairs again in r²SCAN moved their mean barriers by up to 0.7 eV, and the standard errors leave that out.", "A stack has a gap if r²SCAN gives it over 0.3 eV at its one k-point. The others are averaged in, and the mean is unsound if they are the majority.", "By our own rule, a cell is partly crystallised if its cations' strongest Bragg peak is over half a perfect crystal's. Glassy ones have 0.15 to 0.4 of it, and some lie between.", "The hybrid's gaps of these glasses can miss those of real films by about 2 eV either way. Silica's is 9.9 eV against a measured 8.9 (Afanas'ev and Stesmans, 2000)."], "this_stack": {"electron_barrier_ev": 4.693, "hole_barrier_ev": 3.362, "r2scan_gap_at_one_k_point_ev": 0.113}, "mean_of_all_stacks": {"electron_barrier_ev": 3.757, "hole_barrier_ev": 4.295, "percent_with_a_gap": 50.0}, "partly_crystallised": false, "strongest_bragg_peak_of_the_cations": 0.163, "mean_atom_of_the_channel_faces": {"bonds_to_insulator_anions": 1.938, "bonds_to_insulator_cations": 0.0, "bonds_along_the_face": 0.0, "share_with_under_four_bonds": 0.188}, "largest_force_left_ev_angstrom": 0.105, "quench_ps": 13.8, "structure_from_learned_potential": {"lattice_angstrom": [[11.229, 0.0, 0.0], [0.0, 11.229, 0.0], [0.0, 0.0, 32.391]], "sites_fractional": [["Ge", 0.0163, 0.0229, 0.4252], ["Ge", 0.2268, 0.2471, 0.4453], ["Ge", 0.0206, 0.5347, 0.4293], ["Ge", 0.2328, 0.742, 0.4277], ["Ge", 0.498, 0.0245, 0.4348], ["Ge", 0.6893, 0.2396, 0.4587], ["Ge", 0.5252, 0.5187, 0.4338], ["Ge", 0.7256, 0.7445, 0.4389], ["Ge", 0.3616, 0.1413, 0.3916], ["Ge", 0.3752, 0.6191, 0.3897], ["Ge", 0.8546, 0.1356, 0.391], ["Ge", 0.867, 0.6375, 0.3913], ["Si", 0.1257, 0.3773, 0.3909], ["Si", 0.1312, 0.8846, 0.3843], ["Si", 0.6375, 0.3673, 0.3956], ["Si", 0.617, 0.8813, 0.3931], ["Si", 0.2571, 0.0057, 0.3457], ["Si", 0.2485, 0.4959, 0.3476], ["Si", 0.7462, 0.9964, 0.3482], ["Si", 0.752, 0.4976, 0.3499], ["Ge", 0.997, 0.251, 0.3484], ["Ge", 0.0, 0.7544, 0.3467], ["Ge", 0.5043, 0.2536, 0.3496], ["Ge", 0.5008, 0.7519, 0.3485], ["Ge", 0.1264, 0.1236, 0.3033], ["Ge", 0.3736, 0.3764, 0.3033], ["Ge", 0.1264, 0.6236, 0.3033], ["Ge", 0.3736, 0.8764, 0.3033], ["Ge", 0.6264, 0.1236, 0.3033], ["Ge", 0.8736, 0.3764, 0.3033], ["Ge", 0.6264, 0.6236, 0.3033], ["Ge", 0.8736, 0.8764, 0.3033], ["Ge", 0.0014, 0.9986, 0.259], ["Ge", 0.2486, 0.2514, 0.259], ["Ge", 0.0014, 0.4986, 0.259], ["Ge", 0.2486, 0.7514, 0.259], ["Ge", 0.5014, 0.9986, 0.259], ["Ge", 0.7486, 0.2514, 0.259], ["Ge", 0.5014, 0.4986, 0.259], ["Ge", 0.7486, 0.7514, 0.259], ["Ge", 0.3736, 0.1236, 0.2157], ["Ge", 0.3736, 0.6236, 0.2157], ["Ge", 0.8736, 0.1236, 0.2157], ["Ge", 0.8736, 0.6236, 0.2157], ["Si", 0.1264, 0.3764, 0.2157], ["Si", 0.1264, 0.8764, 0.2157], ["Si", 0.6264, 0.3764, 0.2157], ["Si", 0.6264, 0.8764, 0.2157], ["Si", 0.2486, 0.9986, 0.1733], ["Si", 0.2486, 0.4986, 0.1733], ["Si", 0.7486, 0.9986, 0.1733], ["Si", 0.7486, 0.4986, 0.1733], ["Ge", 0.0014, 0.2514, 0.1733], ["Ge", 0.0014, 0.7514, 0.1733], ["Ge", 0.5014, 0.2514, 0.1733], ["Ge", 0.5014, 0.7514, 0.1733], ["Ge", 0.1264, 0.1236, 0.13], ["Ge", 0.3736, 0.3764, 0.13], ["Ge", 0.1264, 0.6236, 0.13], ["Ge", 0.3736, 0.8764, 0.13], ["Ge", 0.6264, 0.1236, 0.13], ["Ge", 0.8736, 0.3764, 0.13], ["Ge", 0.6264, 0.6236, 0.13], ["Ge", 0.8736, 0.8764, 0.13], ["Ge", 0.011, 0.9895, 0.0863], ["Ge", 0.2516, 0.2476, 0.0855], ["Ge", 0.9953, 0.5066, 0.0883], ["Ge", 0.252, 0.7444, 0.0842], ["Ge", 0.5004, 0.0051, 0.0858], ["Ge", 0.754, 0.2443, 0.0873], ["Ge", 0.5105, 0.4876, 0.084], ["Ge", 0.7529, 0.7487, 0.0866], ["Ge", 0.3807, 0.1299, 0.0382], ["Ge", 0.3737, 0.6043, 0.0418], ["Ge", 0.8796, 0.1156, 0.0464], ["Ge", 0.8738, 0.6245, 0.0417], ["Si", 0.1468, 0.4099, 0.0513], ["Si", 0.1281, 0.8684, 0.0397], ["Si", 0.6395, 0.3581, 0.0408], ["Si", 0.6392, 0.8861, 0.0478], ["Si", 0.2809, 0.9669, 0.0011], ["Si", 0.2386, 0.5493, 0.9842], ["Si", 0.7821, 0.9715, 0.002], ["Si", 0.7593, 0.4904, 1.0], ["Ge", 0.0329, 0.2535, 0.0271], ["Ge", 0.998, 0.7447, 0.9947], ["Ge", 0.4743, 0.2948, 0.9982], ["Ge", 0.5008, 0.7644, 0.0105], ["O", 0.0114, 0.4784, 0.6415], ["O", 0.9378, 0.2528, 0.6278], ["O", 0.1213, 0.6464, 0.4465], ["O", 0.6904, 0.0092, 0.6984], ["Si", 0.1329, 0.0193, 0.8367], ["Si", 0.1469, 0.295, 0.9488], ["O", 0.0469, 0.8617, 0.76], ["O", 0.8368, 0.2501, 0.5546], ["O", 0.4108, 0.211, 0.8626], ["O", 0.2442, 0.7419, 0.7502], ["O", 0.5321, 0.5894, 0.9061], ["O", 0.2806, 0.8265, 0.8925], ["Si", 0.3123, 0.3009, 0.8806], ["O", 0.2496, 0.2394, 0.9208], ["O", 0.1173, 0.1971, 0.9848], ["O", 0.7688, 0.7917, 0.4882], ["O", 0.7274, 0.9117, 0.5574], ["O", 0.2828, 0.4751, 0.7962], ["Si", 0.7058, 0.6652, 0.699], ["O", 0.6311, 0.0942, 0.4529], ["O", 0.493, 0.1084, 0.7274], ["Si", 0.5065, 0.1149, 0.8792], ["O", 0.8388, 0.2197, 0.4756], ["O", 0.7814, 0.5143, 0.8122], ["Si", 0.8856, 0.3662, 0.9252], ["O", 0.3863, 0.5507, 0.7315], ["Si", 0.5138, 0.3866, 0.5199], ["O", 0.6301, 0.6244, 0.4512], ["O", 0.1205, 0.3013, 0.6741], ["O", 0.6898, 0.1134, 0.7694], ["Si", 0.2959, 0.9641, 0.9058], ["Si", 0.2083, 0.959, 0.647], ["O", 0.0307, 0.4753, 0.8221], ["O", 0.1728, 0.7304, 0.8247], ["Si", 0.1406, 0.1788, 0.7672], ["O", 0.1412, 0.874, 0.6136], ["Si", 0.0398, 0.4513, 0.5166], ["O", 0.4181, 0.3243, 0.7511], ["O", 0.5738, 0.9524, 0.6174], ["O", 0.7821, 0.5891, 0.6666], ["O", 0.7981, 0.2577, 0.9374], ["O", 0.47, 0.7574, 0.7498], ["Si", 0.7101, 0.961, 0.6039], ["O", 0.8221, 0.0775, 0.8898], ["Mg", 0.4246, 0.9849, 0.5901], ["O", 0.1563, 0.9256, 0.6928], ["Si", 0.3939, 0.5499, 0.9064], ["Si", 0.6238, 0.6437, 0.9392], ["O", 0.1074, 0.1429, 0.8146], ["O", 0.3143, 0.6084, 0.8711], ["O", 0.9207, 0.6399, 0.8647], ["Si", 0.7362, 0.1341, 0.9243], ["Si", 0.7149, 0.7786, 0.5353], ["O", 0.998, 0.8736, 0.5497], ["Si", 0.4062, 0.4569, 0.7685], ["O", 0.5785, 0.4416, 0.5613], ["O", 0.9756, 0.7144, 0.9411], ["O", 0.3015, 0.7914, 0.4734], ["O", 0.5727, 0.7478, 0.529], ["O", 0.4732, 0.4727, 0.4823], ["Si", 0.585, 0.3738, 0.6065], ["O", 0.1332, 0.6376, 0.9949], ["O", 0.9867, 0.4937, 0.5607], ["O", 0.9609, 0.5001, 0.4785], ["Si", 0.0528, 0.5449, 0.6015], ["Mg", 0.8247, 0.6887, 0.6195], ["O", 0.1659, 0.7221, 0.5476], ["O", 0.7523, 0.661, 0.9198], ["O", 0.3892, 0.8743, 0.0036], ["O", 0.2041, 0.3414, 0.8515], ["O", 0.5794, 0.9117, 0.7917], ["O", 0.2495, 0.9838, 0.953], ["Si", 0.6646, 0.0188, 0.8047], ["O", 0.2689, 0.2913, 0.6078], ["O", 0.5979, 0.1665, 0.9144], ["O", 0.1966, 0.5459, 0.5941], ["O", 0.5576, 0.4579, 0.645], ["O", 0.7755, 0.6857, 0.5648], ["O", 0.2126, 0.9377, 0.8057], ["Si", 0.1577, 0.4086, 0.8094], ["O", 0.023, 0.3246, 0.9262], ["O", 0.9851, 0.0905, 0.5268], ["Si", 0.6593, 0.5609, 0.788], ["O", 0.0067, 0.6872, 0.6058], ["O", 0.4134, 0.7787, 0.8281], ["Si", 0.0454, 0.9606, 0.7219], ["Si", 0.2339, 0.5938, 0.5478], ["O", 0.609, 0.2909, 0.5016], ["Si", 0.3174, 0.908, 0.5025], ["Si", 0.5218, 0.7828, 0.7947], ["Mg", 0.48, 0.8348, 0.6537], ["O", 0.7844, 0.8726, 0.6384], ["O", 0.1969, 0.4183, 0.9684], ["O", 0.6878, 0.5732, 0.739], ["O", 0.7746, 0.787, 0.7148], ["Mg", 0.731, 0.401, 0.6816], ["O", 0.4697, 0.723, 0.6042], ["O", 0.3785, 0.8596, 0.5463], ["O", 0.6258, 0.6897, 0.8083], ["O", 0.9901, 0.9288, 0.4689], ["O", 0.1136, 0.1318, 0.4464], ["O", 0.7683, 0.0921, 0.6099], ["O", 0.4152, 0.9936, 0.4806], ["Si", 0.1669, 0.8145, 0.7829], ["O", 0.5334, 0.4842, 0.7931], ["O", 0.5862, 0.7105, 0.6778], ["O", 0.3894, 0.4093, 0.8997], ["O", 0.8936, 0.3648, 0.6986], ["O", 0.4329, 0.0074, 0.901], ["O", 0.3566, 0.7141, 0.6776], ["O", 0.9213, 0.9569, 0.6981], ["O", 0.5002, 0.2572, 0.6025], ["Si", 0.8167, 0.2263, 0.603], ["Si", 0.9002, 0.5119, 0.842], ["O", 0.0556, 0.0969, 0.7389], ["Si", 0.2941, 0.7395, 0.8524], ["O", 0.7902, 0.9646, 0.821], ["O", 0.5664, 0.7606, 0.9603], ["O", 0.0078, 0.9638, 0.8521], ["Si", 0.3835, 0.2009, 0.7276], ["O", 0.1235, 0.3219, 0.771], ["O", 0.3377, 0.5906, 0.9507], ["O", 0.2104, 0.0439, 0.8775], ["Si", 0.638, 0.1305, 0.7218], ["Si", 0.0796, 0.7927, 0.5793], ["O", 0.8601, 0.4516, 0.9657], ["O", 0.8751, 0.8701, 0.9923], ["O", 0.3727, 0.6186, 0.5411], ["O", 0.2766, 0.1465, 0.756], ["O", 0.3536, 0.1104, 0.5633], ["O", 0.1888, 0.9659, 0.5131], ["O", 0.8442, 0.8504, 0.891], ["O", 0.1774, 0.4995, 0.5153], ["O", 0.3892, 0.3309, 0.5366], ["Si", 0.454, 0.7322, 0.5557], ["Si", 0.8677, 0.9643, 0.8623], ["O", 0.5951, 0.0784, 0.8433], ["O", 0.721, 0.3271, 0.6185], ["O", 0.8629, 0.4215, 0.8803], ["Mg", 0.472, 0.6037, 0.6486], ["Si", 0.2228, 0.2282, 0.6498], ["Si", 0.9859, 0.3472, 0.6632], ["Si", 0.3742, 0.2428, 0.5765], ["Si", 0.3604, 0.693, 0.7255], ["Si", 0.8778, 0.717, 0.9043], ["O", 0.727, 0.0472, 0.9645], ["O", 0.034, 0.308, 0.5139], ["O", 0.171, 0.0967, 0.6399], ["O", 0.3484, 0.945, 0.6428], ["Si", 0.7895, 0.9095, 0.6886], ["O", 0.6629, 0.2558, 0.7034], ["O", 0.6431, 0.5499, 0.9779], ["Si", 0.0429, 0.9653, 0.5138], ["Si", 0.9226, 0.2157, 0.5168], ["O", 0.3346, 0.2225, 0.6817]]}, "structure_after_r2scan": {"lattice_angstrom": [[11.229, 0.0, 0.0], [0.0, 11.229, 0.0], [0.0, 0.0, 32.391]], "sites_fractional": [["Ge", 0.0245, 0.0105, 0.4241], ["Ge", 0.2253, 0.2413, 0.4438], ["Ge", 0.0195, 0.5368, 0.4274], ["Ge", 0.2337, 0.7416, 0.4261], ["Ge", 0.4947, 0.0211, 0.4319], ["Ge", 0.6818, 0.2424, 0.4544], ["Ge", 0.5213, 0.5164, 0.4306], ["Ge", 0.724, 0.7402, 0.4371], ["Ge", 0.361, 0.1428, 0.3906], ["Ge", 0.3737, 0.6194, 0.3879], ["Ge", 0.8727, 0.116, 0.3864], ["Ge", 0.8665, 0.6382, 0.39], ["Si", 0.1277, 0.3796, 0.3918], ["Si", 0.1357, 0.8801, 0.3812], ["Si", 0.634, 0.3681, 0.3919], ["Si", 0.6133, 0.8763, 0.3929], ["Si", 0.2582, 0.0082, 0.3449], ["Si", 0.248, 0.4944, 0.3468], ["Si", 0.7396, 0.9932, 0.348], ["Si", 0.7519, 0.4992, 0.3487], ["Ge", 0.0007, 0.2559, 0.3487], ["Ge", 0.9997, 0.7529, 0.3456], ["Ge", 0.5026, 0.2524, 0.3478], ["Ge", 0.5002, 0.7505, 0.3471], ["Ge", 0.1264, 0.1236, 0.3033], ["Ge", 0.3736, 0.3764, 0.3033], ["Ge", 0.1264, 0.6236, 0.3033], ["Ge", 0.3736, 0.8764, 0.3033], ["Ge", 0.6264, 0.1236, 0.3033], ["Ge", 0.8736, 0.3764, 0.3033], ["Ge", 0.6264, 0.6236, 0.3033], ["Ge", 0.8736, 0.8764, 0.3033], ["Ge", 0.0014, 0.9986, 0.259], ["Ge", 0.2486, 0.2514, 0.259], ["Ge", 0.0014, 0.4986, 0.259], ["Ge", 0.2486, 0.7514, 0.259], ["Ge", 0.5014, 0.9986, 0.259], ["Ge", 0.7486, 0.2514, 0.259], ["Ge", 0.5014, 0.4986, 0.259], ["Ge", 0.7486, 0.7514, 0.259], ["Ge", 0.3736, 0.1236, 0.2157], ["Ge", 0.3736, 0.6236, 0.2157], ["Ge", 0.8736, 0.1236, 0.2157], ["Ge", 0.8736, 0.6236, 0.2157], ["Si", 0.1264, 0.3764, 0.2157], ["Si", 0.1264, 0.8764, 0.2157], ["Si", 0.6264, 0.3764, 0.2157], ["Si", 0.6264, 0.8764, 0.2157], ["Si", 0.2486, 0.9986, 0.1733], ["Si", 0.2486, 0.4986, 0.1733], ["Si", 0.7486, 0.9986, 0.1733], ["Si", 0.7486, 0.4986, 0.1733], ["Ge", 0.0014, 0.2514, 0.1733], ["Ge", 0.0014, 0.7514, 0.1733], ["Ge", 0.5014, 0.2514, 0.1733], ["Ge", 0.5014, 0.7514, 0.1733], ["Ge", 0.1264, 0.1236, 0.13], ["Ge", 0.3736, 0.3764, 0.13], ["Ge", 0.1264, 0.6236, 0.13], ["Ge", 0.3736, 0.8764, 0.13], ["Ge", 0.6264, 0.1236, 0.13], ["Ge", 0.8736, 0.3764, 0.13], ["Ge", 0.6264, 0.6236, 0.13], ["Ge", 0.8736, 0.8764, 0.13], ["Ge", 0.009, 0.992, 0.0851], ["Ge", 0.2515, 0.2495, 0.0849], ["Ge", 0.9897, 0.5129, 0.0878], ["Ge", 0.2477, 0.7477, 0.0831], ["Ge", 0.4981, 0.0052, 0.0855], ["Ge", 0.7516, 0.2461, 0.0871], ["Ge", 0.5048, 0.4914, 0.0833], ["Ge", 0.7498, 0.7509, 0.0858], ["Ge", 0.3764, 0.1271, 0.0372], ["Ge", 0.3669, 0.6075, 0.0399], ["Ge", 0.868, 0.1106, 0.0448], ["Ge", 0.8665, 0.6256, 0.039], ["Si", 0.1333, 0.4009, 0.0516], ["Si", 0.1226, 0.8695, 0.0368], ["Si", 0.6312, 0.3569, 0.0409], ["Si", 0.6316, 0.8839, 0.0458], ["Si", 0.2743, 0.9686, 0.9981], ["Si", 0.2351, 0.5512, 0.9828], ["Si", 0.7729, 0.9693, 0.9995], ["Si", 0.7465, 0.4897, 0.999], ["Ge", 0.0221, 0.2444, 0.025], ["Ge", 0.9907, 0.7454, 0.9915], ["Ge", 0.4656, 0.2947, 0.998], ["Ge", 0.4923, 0.7672, 0.0076], ["O", 0.9982, 0.4771, 0.6382], ["O", 0.9287, 0.2544, 0.6198], ["O", 0.1182, 0.6505, 0.4439], ["O", 0.6729, 0.0023, 0.694], ["Si", 0.1213, 0.0212, 0.8336], ["Si", 0.1409, 0.2975, 0.9491], ["O", 0.0329, 0.8609, 0.7567], ["O", 0.8218, 0.2421, 0.5477], ["O", 0.4, 0.2143, 0.8601], ["O", 0.2301, 0.7443, 0.7465], ["O", 0.5245, 0.5861, 0.9041], ["O", 0.2696, 0.8305, 0.8898], ["Si", 0.2991, 0.3025, 0.8778], ["O", 0.237, 0.2435, 0.9183], ["O", 0.1087, 0.1936, 0.9825], ["O", 0.7631, 0.787, 0.4865], ["O", 0.7179, 0.9066, 0.5545], ["O", 0.2676, 0.4747, 0.7924], ["Si", 0.6942, 0.6611, 0.6973], ["O", 0.6308, 0.0966, 0.444], ["O", 0.4785, 0.1085, 0.7234], ["Si", 0.4974, 0.1179, 0.8754], ["O", 0.834, 0.2211, 0.4683], ["O", 0.7661, 0.5125, 0.811], ["Si", 0.8779, 0.367, 0.9244], ["O", 0.3733, 0.5514, 0.7283], ["Si", 0.5011, 0.3834, 0.5157], ["O", 0.6331, 0.6149, 0.4462], ["O", 0.1075, 0.298, 0.6685], ["O", 0.6791, 0.1131, 0.764], ["Si", 0.2861, 0.9684, 0.903], ["Si", 0.1983, 0.9576, 0.6448], ["O", 0.0155, 0.4728, 0.8188], ["O", 0.1631, 0.734, 0.8219], ["Si", 0.1261, 0.1793, 0.7638], ["O", 0.138, 0.8697, 0.6105], ["Si", 0.031, 0.4509, 0.514], ["O", 0.4041, 0.3262, 0.7459], ["O", 0.5638, 0.9499, 0.6138], ["O", 0.7686, 0.583, 0.6645], ["O", 0.7962, 0.2531, 0.9355], ["O", 0.4574, 0.7584, 0.7465], ["Si", 0.7002, 0.9576, 0.6009], ["O", 0.8132, 0.075, 0.8873], ["Mg", 0.4137, 0.9863, 0.5888], ["O", 0.1408, 0.9265, 0.6896], ["Si", 0.3847, 0.5527, 0.9028], ["Si", 0.6147, 0.6423, 0.9374], ["O", 0.0945, 0.144, 0.8111], ["O", 0.3128, 0.6139, 0.8661], ["O", 0.9092, 0.6367, 0.8624], ["Si", 0.7293, 0.1325, 0.922], ["Si", 0.7056, 0.7729, 0.5334], ["O", 0.9907, 0.8755, 0.5481], ["Si", 0.3915, 0.4568, 0.7654], ["O", 0.5659, 0.4385, 0.5564], ["O", 0.9688, 0.7157, 0.9374], ["O", 0.3042, 0.7957, 0.4704], ["O", 0.5637, 0.7422, 0.5253], ["O", 0.4628, 0.4712, 0.478], ["Si", 0.5726, 0.3706, 0.6018], ["O", 0.1217, 0.6304, 0.9919], ["O", 0.9774, 0.492, 0.5578], ["O", 0.9543, 0.5033, 0.4756], ["Si", 0.0424, 0.544, 0.5988], ["Mg", 0.8117, 0.6847, 0.618], ["O", 0.1545, 0.7211, 0.544], ["O", 0.7437, 0.6598, 0.9183], ["O", 0.3803, 0.873, 0.9966], ["O", 0.1921, 0.3388, 0.8474], ["O", 0.5736, 0.9117, 0.7864], ["O", 0.2408, 0.9912, 0.9501], ["Si", 0.654, 0.0215, 0.8006], ["O", 0.2552, 0.2871, 0.6022], ["O", 0.5931, 0.1664, 0.9098], ["O", 0.1862, 0.5451, 0.5911], ["O", 0.546, 0.455, 0.64], ["O", 0.765, 0.6787, 0.5626], ["O", 0.1994, 0.9416, 0.8012], ["Si", 0.1431, 0.4073, 0.8061], ["O", 0.0186, 0.3389, 0.9276], ["O", 0.9776, 0.0889, 0.5192], ["Si", 0.6444, 0.5599, 0.7866], ["O", 0.996, 0.6859, 0.6025], ["O", 0.4002, 0.7912, 0.8241], ["Si", 0.0306, 0.9609, 0.7193], ["Si", 0.2238, 0.5935, 0.545], ["O", 0.5947, 0.2868, 0.4961], ["Si", 0.3152, 0.9114, 0.5006], ["Si", 0.5097, 0.7863, 0.7914], ["Mg", 0.4703, 0.8338, 0.6521], ["O", 0.774, 0.8697, 0.6352], ["O", 0.2003, 0.4122, 0.9725], ["O", 0.6745, 0.5727, 0.7376], ["O", 0.7653, 0.7829, 0.7113], ["Mg", 0.7173, 0.3968, 0.6767], ["O", 0.4609, 0.7198, 0.6014], ["O", 0.3739, 0.8598, 0.5438], ["O", 0.6091, 0.6891, 0.8059], ["O", 0.9898, 0.9175, 0.4664], ["O", 0.1122, 0.1277, 0.4435], ["O", 0.76, 0.0887, 0.6049], ["O", 0.4114, 0.9988, 0.4781], ["Si", 0.1542, 0.8166, 0.7799], ["O", 0.5188, 0.4825, 0.79], ["O", 0.5766, 0.7074, 0.6748], ["O", 0.374, 0.4129, 0.8958], ["O", 0.8783, 0.3546, 0.6924], ["O", 0.4235, 0.0099, 0.897], ["O", 0.3455, 0.7144, 0.6747], ["O", 0.907, 0.9575, 0.6947], ["O", 0.4875, 0.2546, 0.5969], ["Si", 0.8056, 0.2233, 0.5971], ["Si", 0.8868, 0.5087, 0.8403], ["O", 0.0407, 0.0977, 0.7354], ["Si", 0.2849, 0.7455, 0.8495], ["O", 0.7797, 0.9703, 0.8176], ["O", 0.5565, 0.7602, 0.9572], ["O", 0.9968, 0.9633, 0.8482], ["Si", 0.3695, 0.2017, 0.7234], ["O", 0.1093, 0.3226, 0.7669], ["O", 0.323, 0.5935, 0.946], ["O", 0.2005, 0.0464, 0.8739], ["Si", 0.6235, 0.1266, 0.717], ["Si", 0.0712, 0.7911, 0.5772], ["O", 0.8443, 0.453, 0.9637], ["O", 0.868, 0.8712, 0.9877], ["O", 0.3621, 0.6191, 0.5373], ["O", 0.2611, 0.1474, 0.7508], ["O", 0.3436, 0.1059, 0.558], ["O", 0.1834, 0.9648, 0.5095], ["O", 0.8325, 0.8468, 0.886], ["O", 0.1687, 0.4985, 0.5121], ["O", 0.3761, 0.3259, 0.531], ["Si", 0.4458, 0.73, 0.5532], ["Si", 0.8571, 0.9636, 0.859], ["O", 0.5791, 0.0835, 0.8373], ["O", 0.7091, 0.3238, 0.6116], ["O", 0.854, 0.417, 0.8787], ["Mg", 0.4605, 0.6011, 0.6469], ["Si", 0.2114, 0.2255, 0.6453], ["Si", 0.9732, 0.3429, 0.6578], ["Si", 0.361, 0.2389, 0.5715], ["Si", 0.3472, 0.6939, 0.7228], ["Si", 0.8676, 0.716, 0.9017], ["O", 0.7164, 0.0451, 0.9619], ["O", 0.0233, 0.308, 0.5092], ["O", 0.161, 0.0939, 0.6346], ["O", 0.339, 0.9457, 0.6412], ["Si", 0.7765, 0.9063, 0.6857], ["O", 0.6491, 0.2477, 0.6953], ["O", 0.6315, 0.55, 0.9764], ["Si", 0.038, 0.9616, 0.5115], ["Si", 0.9135, 0.2139, 0.5113], ["O", 0.3237, 0.2227, 0.6767]]}, "definitions": "The barrier for holes is the channel's valence edge less the insulator's, and that for electrons is the insulator's conduction edge less the channel's. By our own rule, the glass's valence edge passes over one filled level for every 20 anions, which in oxides usually puts it 0.2 to 0.7 eV under the highest, and with nitrogen can put it further. Its conduction edge passes over up to as many empty levels that are spread over fewer than ten atoms.", "run_times": ["r²SCAN and HSE06 on the channel's crystal in our DFT code (8 atoms): 227 s on 16 vCPUs (AMD EPYC).", "melt, quench and vibrations of the glass with PET-MAD, 6 runs (116 atoms): 1,085 to 1,237 s each on 4 vCPUs (Intel Xeon).", "r²SCAN relaxation of the glass in our DFT code, 6 runs (116 atoms): 180 to 485 s each on 16 vCPUs (AMD EPYC, Intel Xeon).", "levels of the glass in our DFT code, once with HSE06 and twice with dielectric-dependent PBE0, 6 runs (116 atoms): 208 to 313 s each on 16 vCPUs (AMD EPYC).", "melt and quench of the insulator on the channel with PET-MAD, 10 runs (243 atoms): 544 to 1,040 s each on 16 vCPUs (AMD EPYC, Intel Xeon).", "r²SCAN relaxation of the stack in our DFT code, 10 runs (243 atoms): 198 to 669 s each on 16 vCPUs (AMD EPYC, Intel Xeon)."]}